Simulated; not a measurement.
{"formula": "LiTiTe2", "space_group": "P-3m1", "property": "orbital make-up of the electronic states", "method": {"name": "r²SCAN, with Löwdin's projections of the states", "program": "our DFT code", "known_error": "In our tests on 61 crystals, our DFT code and VASP agreed within 0.05 eV on a centre and 1 point on a share nine times in ten, but another choice of orbitals often changes a share by 10 to 60% of itself, and typically moves a centre by 0.1 eV, or by 0.3 for an early metal's d and 0.7 for a metal's p."}, "notes": ["Our DFT code projects the states on free atoms' orbitals, made orthogonal by Löwdin's method, and our own script averages over energy, so counts and shares are approximate.", "A shell's centre is the mean energy of the middle 80% of its filled states, over all its element's atoms, and its marks are the means around their 10% and 90% points. Its count includes its share of the bonds, so a formally empty shell has one too.", "Energies are from the Fermi level, and states are counted down to −17 eV. A shell may have gaps between its marks, so its centre is a mean and needn't be a level. Weight in a distant band can pull a mark far out, and the centre too.", "Densities of states are of both spins, and are converged to about 5%, except beside narrow peaks and in dips. Those at the Fermi level are averaged over about 0.1 eV, so beside a steep edge they take in its tail.", "The rest of the states lies in shells that aren't named, such as most elements' outer s, or in no orbital, as between the atoms. Most metals' empty p shells aren't projected on, so their neighbours' counts and shares take in part of that weight.", "These states are calculated without spin–orbit coupling, which would split Te 5p.", "The remaining notes are on the crystal's structure and ground state.", "r²SCAN can give a metal moments that are too large, or that the real one lacks, and can choose the wrong order."], "caution": "The crystal's structure or ground state is in some doubt; see the notes after the results.", "values": {"filled_shells": {"Ti 3d": {"electrons_per_atom": 2.8, "centre_eV": -2.19, "lower_mark_eV": -5.3, "upper_mark_eV": -0.3}, "Te 5s": {"electrons_per_atom": 1.8, "centre_eV": -11.63, "lower_mark_eV": -12.3, "upper_mark_eV": -10.2}, "Te 5p": {"electrons_per_atom": 4.7, "centre_eV": -3.26, "lower_mark_eV": -4.9, "upper_mark_eV": -1.7}}, "states_at_the_fermi_level_per_eV_per_atom": 0.3, "mean_states_per_eV_per_atom_in_ranges_from_the_fermi_level": {"−1.5 to 0 eV": 0.26, "−0.3 to 0 eV": 0.23, "0 to 0.3 eV": 0.87, "0 to 1.5 eV": 0.72}, "shares_at_the_fermi_level_percent": {"Ti 3d": 75, "Te 5p": 22, "the rest": 3}, "states_at_the_fermi_level_per_eV_per_atom_of_its_element": {"Ti 3d": 0.9, "Te 5s": 0.001, "Te 5p": 0.14}}, "structure": {"cell": {"a": 4.002, "c": 6.896}, "sites": [["Li", "1a", 0, 0, 0], ["Ti", "1b", 0, 0, 0.5], ["Te", "2d", "1/3", "2/3", 0.2624]], "relaxed_in": "r²SCAN", "starting_structure": "a calculated one from the Materials Project"}, "ground_state": {"method": "r²SCAN", "program": "our DFT code", "energy_above_hull_meV_per_atom": 0, "magnetic_order": "ferromagnetic", "kind_of_order_is_decided_in_this_method": false}, "notes_on_the_results": {"notes": ["Within 1.5 eV of the Fermi level the density of states, per eV and atom and averaged over about 0.1 eV, is highest (1.54) at the upper end of that range. Within 1.5 eV of the Fermi level it is lowest (0.15) at −0.95 eV.", "The remaining notes are on the crystal's structure and ground state.", "Learned potentials relaxed some other structures of this formula and put them higher, and DFT didn't calculate them, so one may still be lower.", "The magnetic order is undecided, since the lowest states are too close to rank with confidence.", "The Ti ions lie on a symmetry axis and, by a rough count from the net moment, may have their d level partly filled, and no run started from a Jahn–Teller distortion that alternates from ion to ion. So r²SCAN could have missed a gap that needs such a distortion, or an order of the orbitals or charges."]}, "run_times": {"this_property": ["Our DFT code, r²SCAN single point with density of states (4 atoms, 500 k-points, 3,610-point k-mesh for the density of states, spin-polarised): 35 s on 16 vCPUs (AMD EPYC)."]}}